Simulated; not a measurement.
{"material": "P6₃/mmc Co(0001) on Fm-3m InTe(111)", "family": "joints between two conductors", "design": {"substrate": "InTe", "film": "Co", "fit": 1}, "method": "One abrupt interface between two stoichiometric slabs in vacuum, at 0 K, with the film strained to the substrate. Indices are on the axes of each space group's standard setting. Each crystal was relaxed beforehand in r²SCAN+rVV10 in VASP. The learned potential PET-MAD ranked its faces and endings, and with D3 chose the arrangement, and but for magnetic metals and some other magnets set the film's thinning and inner displacements and each slab's far face, which DFT holds as they are. r²SCAN+rVV10 in our DFT code (PAW, 480 eV, dipole correction) relaxed up to 6 Å on each side of the interface, and the same atoms of each slab alone, for up to three pairs of endings. The values are those of the pair with the highest work of separation less the cost of its two cuts, which is the potential's less what the bare slabs gain in DFT.", "check_against_measurements": {"summary": "The works were compared with published values for 30 pairs. The 6 pairs of solid elements, whose values rest on estimated surface energies, were 0.27 J/m² off (root mean square), but the 24 of a metal on a carbide, nitride or boride, mostly measured as liquid drops and then raised by 28% (the median by which the solid metals' calculated surface energies exceed their liquids' measured surface tensions), were 1.3 J/m² too high on average, and their differences hardly beat predicting none (1.15 against 1.26 J/m²). The work functions of 41 faces, nearly all of elements, were 0.31 eV off, and 0.11 eV too low on average. Works between other compounds, and the distance, are unchecked. About a fifth of the library was added after this comparison: most of its magnets, ordered alloys and semimetals, every crystal of over 24 atoms, and those with Pr, Nd or a noble gas.", "properties": {"work of separation": {"bar": "missed, with an error in a change of 1.18 J/m², against a bar of 0.45 and 1.44 for predicting no change", "least_change_taken_as_resolved": "1.45 J/m²"}, "contact potential": {"bar": "missed, with an error in a change of 0.41 eV, against a bar of 0.30 and 0.82 for predicting no change", "least_change_taken_as_resolved": "0.45 eV"}}}, "warnings": ["Nothing tests how far the two crystals would react in time, or whether this interface could be grown. Other faces, endings or oxygen contents can give very different values."], "substrate": {"formula": "InTe", "space_group": "Fm-3m", "lattice_lengths_A": [6.197, 6.197, 6.197], "face": "(111)", "cells_in_the_ending": 1, "outer_planes_before_relaxing": "In, Te at 1.8 Å", "on_the_relaxed_bare_face": "each element's outermost atom lies at a depth of 0.0 Å for In and 1.9 Å for Te", "bare_work_function_eV": 4.09}, "film": {"formula": "Co", "space_group": "P6_3/mmc", "lattice_lengths_A": [2.466, 2.466, 4.003], "face": "(0001)", "cells_in_the_ending": 1, "outer_planes_before_relaxing": "Co, Co at 2.0 Å", "note": "The lattice lengths are the unstrained crystal's, and the bare levels the strained film's.", "bare_work_function_eV": 4.94}, "fit": "3 cells of Co(0001) on 1 of InTe(111), with [01-10] along [10-1], in 16.6 Å² and 26 atoms; the film is strained by +2.6% and +2.6% in the plane and −2.9% along its normal", "values": {"work_of_separation_J_per_m2": 1.85, "shortest_distance_across_A": 2.67, "contact_potential_eV": 0.85}, "standard_errors": {}, "definitions": {"work_of_separation_J_per_m2": "The energy to part the interface into two relaxed slabs, with the film still strained.", "shortest_distance_across_A": "The shortest distance between an atom of the substrate and one of the film.", "contact_potential_eV": "The film's work function less the substrate's, on the bare faces that join."}, "search": ["the learned potential PET-MAD, with D3's dispersion, relaxed 32 placings of 2 pairs of endings, and has a work of separation of 2.28 J/m² for this one", "InTe ends, before relaxing and in one cell of its face, in In, Te at 1.8 Å", "Co ends, before relaxing and in one cell of its face, in Co, Co at 2.0 Å", "the potential has no spin, and was given Ni in place of Co", "in the search, ferromagnetic Co kept its bulk's structure throughout"], "other_endings": ["in the same DFT with InTe ending in Te, In at 1.8 Å, which ranks 0.11 J/m² behind: contact potential −0.10 eV and work of separation 1.74 J/m², with a bare work function of 5.04 eV for InTe and Co–Te nearest across (its joined cell's furthest atom, of Te, moved 0.11 Å)"], "bonding": "shortest distance across 2.67 Å (Co–In, the film's atom first); contacts within 1.17 times their covalent radii and 0.7 Å of both atoms' shortest: Co–In 18.0 per nm² at 2.67–2.70 Å", "structure": {"cell_A": [[4.382, 0.0, 0.0], [-2.191, 3.795, 0.0], [0.0, 0.0, 38.4]], "symbols": "Te In Te In Te In Te In Co Co Co Co Co Co Co Co Co Co Co Co Co Co Co Co Co Co", "substrate_atoms": 8, "positions_from_the_learned_potential_A": [[2.19, 1.25, 7.13], [2.19, 3.78, 8.51], [-0.0, 2.53, 10.6], [2.19, 1.27, 12.27], [0.0, 0.0, 14.06], [-0.0, 2.53, 15.86], [2.19, 1.27, 17.7], [-0.0, 0.01, 19.43], [2.18, 1.28, 31.27], [1.45, 2.54, 29.33], [2.18, 1.28, 27.39], [1.45, 2.54, 25.44], [2.18, 1.28, 23.5], [1.45, 2.54, 21.55], [-0.02, 2.54, 31.27], [1.45, 0.01, 29.33], [-0.02, 2.54, 27.39], [1.45, 0.01, 25.44], [-0.02, 2.54, 23.5], [1.45, 0.01, 21.55], [4.37, 0.01, 31.27], [3.64, 1.28, 29.33], [4.37, 0.01, 27.39], [3.64, 1.28, 25.44], [4.37, 0.01, 23.5], [3.64, 1.28, 21.55]], "relaxed_positions_A": [[2.19, 1.25, 7.13], [2.19, 3.78, 8.51], [-0.0, 2.53, 10.6], [2.19, 1.27, 12.27], [0.0, 0.0, 14.06], [-0.0, 2.53, 15.81], [2.2, 1.26, 17.69], [0.01, -0.0, 19.35], [2.18, 1.28, 31.34], [1.45, 2.54, 29.4], [2.18, 1.28, 27.46], [1.45, 2.55, 25.52], [2.18, 1.28, 23.49], [1.43, 2.52, 21.58], [-0.02, 2.54, 31.34], [1.45, 0.01, 29.4], [-0.02, 2.54, 27.46], [1.44, 0.01, 25.52], [-0.02, 2.54, 23.49], [1.47, 0.01, 21.58], [4.37, 0.01, 31.34], [3.64, 1.28, 29.4], [4.37, 0.01, 27.46], [3.64, 1.28, 25.52], [4.37, 0.01, 23.48], [3.63, 1.31, 21.58]], "largest_force_eV_per_A": 0.029}, "run_times": ["structure search with the learned potential PET-MAD and D3 (26 atoms): 74 s on 16 vCPUs (AMD EPYC).", "r²SCAN+rVV10 relaxation of a slab in our DFT code, 5 runs (8 to 26 atoms): 14 to 132 s each on 16 vCPUs (AMD EPYC).", "r²SCAN+rVV10 single point of a slab in our DFT code, 5 runs (8 to 26 atoms): 9 to 167 s each on 16 vCPUs (AMD EPYC, Intel Xeon)."]}